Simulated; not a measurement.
{"formula": "Rb6CaBr8", "space_group": "R-3", "property": "Bader charges", "method": {"name": "r²SCAN+rVV10, with Bader's analysis of the density", "program": "our DFT code", "known_error": "In our tests on over 100 crystals, our DFT code's and VASP's mean charges of an element differed by 0.01 e in the median, and by about 0.3 e at most, in perchlorates, where our DFT code's match a calculation with all the electrons."}, "notes": ["A Bader charge is not an oxidation state: in a salt it's usually smaller, and in an alloy it also counts how the atoms share the space.", "Our own script averages the atoms' charges, and gives any maximum of the density on a bond between two like atoms of a non-metal or metalloid to those atoms.", "The remaining notes are on the crystal's structure and ground state.", "The gap of a halide in r²SCAN+rVV10 is typically 25 to 35% too narrow, by our tests."], "structure": {"cell": {"a": 9.901, "c": 19.779}, "sites": [["Rb", "18f", 0.0172, 0.4071, 0.9193], ["Ca", "3a", 0, 0, 0], ["Br", "6c", 0, 0, 0.3436], ["Br", "18f", 0.0084, 0.2458, 0.0832]], "relaxed_in": "r²SCAN+rVV10", "starting_structure": "a calculated one from the Alexandria database"}, "values": {"mean_charges_e": {"Rb": 0.84, "Ca": 1.56, "Br": -0.83}, "mean_basin_volumes_Å3": {"Rb": 28.3, "Ca": 13.8, "Br": 43.2}}, "ground_state": {"method": "r²SCAN+rVV10", "program": "our DFT code", "energy_above_hull_meV_per_atom": 26, "magnetic_order": "none"}, "notes_on_the_results": {"notes": ["The basins leave out 5% of the cell, where the density is under 0.001 electrons per bohr³."]}, "run_times": {"this_property": ["Our DFT code, r²SCAN+rVV10 single point with Bader charges (15 atoms, 80 k-points): 9 s on 16 vCPUs (AMD EPYC)."]}}